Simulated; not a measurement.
{"formula": "CaMg(CO3)2", "space_group": "R-3", "property": "relaxed structure and ground state", "method": {"name": "LDA", "program": "dft", "in_general": "The crystal is relaxed with density functional theory in a plane-wave PAW code, using LDA, the local density approximation, with spin. DFT starts from a learned potential's guess (PET-MAD or PET-OMat) where that lies near the starting structure, and from the starting structure too where the guess goes far. A few collinear magnetic orders are tried wherever a moment survives, and the relaxation keeps the starting symmetry unless such an order lowers it. All this is at 0 K, for perfectly ordered crystals, without zero-point energy, spin–orbit coupling, a Hubbard U or long-range dispersion forces.", "caveats": ["Its PAW files were made for PBE, and in tests two programs' LDA formation energies typically differed by 0.01 eV per atom, and by 0.02 in oxides."]}, "values": {"volume_Å3_per_atom": 10.15, "density_g_per_cm3": 3.02, "formation_energy_eV_per_atom": -2.475, "band_gap_eV": 5.07, "least_direct_gap_eV": 5.48, "magnetic_order": "none"}, "structure": {"cell": {"a": 4.761, "c": 15.506}, "sites": [["Ca", "3a", 0, 0, 0], ["Mg", "3b", 0, 0, 0.5], ["C", "6c", 0, 0, 0.2429], ["O", "18f", 0.0324, 0.2836, 0.2439]], "relaxed_in": "LDA", "starting_structure": "a measured one from the Crystallography Open Database", "before_relaxation": {"space_group": "R-3", "cell": {"a": 4.807, "c": 16.002}, "sites": [["Ca", "3a", 0, 0, 0], ["Mg", "3b", 0, 0, 0.5], ["C", "6c", 0, 0, 0.2429], ["O", "18f", 0.0354, 0.2834, 0.2439]]}}, "measured": ["Measured at 297 K: a = 4.807 Å and c = 16.002 Å (Reeder and Markgraf, American Mineralogist 71, 795, 1986; COD 9001004). The relaxed volume is 5.0% smaller. In the measured cell, the relaxed fractional coordinates put every atom within 0.02 Å of its measured place."], "notes_on_the_results": {"notes": ["Relaxed CaMg(CO₃)₂: space group R-3, 10 atoms in the primitive cell, 10.15 Å³ per atom, 3.02 g/cm³", "Neighbours: Ca has 6 O at 2.33 Å [CaO₆ octahedron]. Mg has 6 O at 2.05 Å [MgO₆ octahedron]. C has 3 O at 1.28 Å. O has 1 C at 1.28 Å, 1 Mg at 2.05 Å and 1 Ca at 2.33 Å. The shortest Ca–Mg distance is 3.77 Å.", "Formation energy: −2.475 eV per atom, from fcc Ca (space group Fm-3m), hcp Mg (space group P6_3/mmc), graphite (space group P6_3/mmc) and O₂ molecules.", "Magnetism: no moments survive from a start with parallel spins.", "Band gap (LDA): 5.07 eV, indirect, from a point near k = (0.47, 0.09, 0.11) to the zone-boundary point k = (0, 0, 1.5). The least direct gap is 5.48 eV, at the zone-boundary point k = (0, 0.5, 1). Here k is in the reciprocal axes of the conventional cell."]}, "run_times": {"this_calculation": ["LDA single point, 2 runs (10 atoms): 5 s (432 k-points) and 10 s (100 k-points, spin-polarised) on 4 vCPUs (Intel Xeon).", "LDA relaxation (10 atoms, 100 k-points, 8 steps): 22 s on 4 vCPUs (Intel Xeon).", "LDA single point with band energies, 3 runs (10 atoms, 100 k-points): from 5 s (bands at 19 k-points) to 25 s (bands at 140 k-points) on 4 vCPUs (Intel Xeon), summing to 39 s.", "Together these used 5.1 vCPU-minutes."]}}